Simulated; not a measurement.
{"formula": "ScIBr3", "space_group": "P-1", "property": "orbital make-up of the electronic states", "method": {"name": "r²SCAN+rVV10, with Löwdin's projections of the states", "program": "our DFT code", "known_error": "In our tests on 61 crystals, our DFT code and VASP agreed within 0.05 eV on a centre and 1 point on a share nine times in ten, but another choice of orbitals often changes a share by 10 to 60% of itself, and typically moves a centre by 0.1 eV, or by 0.3 for an early metal's d and 0.7 for a metal's p."}, "notes": ["Our DFT code projects the states on free atoms' orbitals, made orthogonal by Löwdin's method, and our own script averages over energy, so counts and shares are approximate.", "A shell's centre is the mean energy of the middle 80% of its filled states, over all its element's atoms, and its marks are the means around their 10% and 90% points. Its count includes its share of the bonds, so a formally empty shell has one too.", "Energies are from the valence-band top, and states are counted down to −17 eV. A shell may have gaps between its marks, so its centre is a mean and needn't be a level. Weight in a distant band can pull a mark far out, and the centre too.", "The shares of the highest filled and the lowest empty state are means over any states that are degenerate with them. Those within 0.3 eV can differ, since a flatter band nearby can outweigh that state.", "The rest of the states lies in shells that aren't named, such as most elements' outer s, or in no orbital, as between the atoms. Most metals' empty p shells aren't projected on, so their neighbours' counts and shares take in part of that weight.", "The d shell of Sc is wide enough to take in part of the neighbours' states, so its weight in the filled states can be too high.", "These states are calculated without spin–orbit coupling, which would split Br 4p and I 5p.", "The remaining notes are on the crystal's structure and ground state.", "The gap of a halide in r²SCAN+rVV10 is typically 25 to 35% too narrow, by our tests.", "With spin–orbit coupling a gap in r²SCAN+rVV10 is usually too narrow, so it needn't be nearer the real one than the gap without."], "values": {"filled_shells": {"Sc 3d": {"electrons_per_atom": 1.6, "centre_eV": null, "lower_mark_eV": null, "upper_mark_eV": -1.7}, "I 5p": {"electrons_per_atom": 5.0, "centre_eV": -1.53, "lower_mark_eV": -3.8, "upper_mark_eV": -0.1}, "Br 4p": {"electrons_per_atom": 5.4, "centre_eV": -2.42, "lower_mark_eV": -3.7, "upper_mark_eV": -1.3}}, "shares_within_0.3_eV_of_the_valence_band_top_percent": {"I 5p": 95, "Br 4p": 3, "Sc 3d": 1, "the rest": 1}, "shares_within_0.3_eV_of_the_conduction_band_bottom_percent": {"I 5p": 92, "Sc 3d": 1, "the rest": 7}, "shares_of_the_highest_filled_state_percent": {"I 5p": 97, "Br 4p": 3}, "shares_of_the_lowest_empty_state_percent": {"I 5p": 92, "Sc 3d": 1, "the rest": 7}}, "structure": {"cell": {"a": 6.564, "b": 6.621, "c": 10.172, "alpha": 92.15, "beta": 98.67, "gamma": 119.44}, "sites": [["Sc", "2i", 0.1673, 0.3321, 0.0001], ["I", "2i", 0.3455, 0.0784, 0.495], ["Br", "2i", 0.1008, 0.9641, 0.848], ["Br", "2i", 0.2031, 0.6836, 0.1529], ["Br", "2i", 0.4434, 0.6109, 0.844]], "relaxed_in": "r²SCAN+rVV10", "starting_structure": "a calculated one from the Alexandria database"}, "ground_state": {"method": "r²SCAN+rVV10", "program": "our DFT code", "energy_above_hull_meV_per_atom": 59, "magnetic_order": "none"}, "notes_on_the_results": {"notes": ["Part of Sc 3d lies far down, among the s bands, which pull its lower mark down to −9.8 eV, and can pull its centre too, which comes out at −2.98 eV, so neither is given as a value."]}, "run_times": {"this_property": ["Our DFT code, r²SCAN+rVV10 single point with density of states (10 atoms, 75 k-points, 600-point k-mesh for the density of states): 87 s on 16 vCPUs (Intel Xeon)."]}}